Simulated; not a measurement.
{"formula": "Ra2LuRuO6", "space_group": "Fm-3m", "property": "electric field gradients and quadrupole couplings", "method": {"name": "r²SCAN", "program": "dft", "known_error": "In our tests on 74 crystals, none a known magnet or with a U, 83 quadrupole couplings lay typically 10% from the measured ones, but small ones can be far off, and in four salts with nearly degenerate d orbitals Fe's Mössbauer splittings were mostly 1.6 to 3 times too large."}, "notes": ["The gradients are for atoms at rest. Vzz is the tensor's principal value of largest size. A coupling is the size of eQVzz/h, for the isotope's tabulated quadrupole moment Q (Stone, IAEA, INDC(NDS)-0833, 2021).", "Spin–orbit coupling is left out, which can move the gradients at and beside Lu. In our tests it moved some heavy elements' by next to nothing, and Bi's in Bi₂Se₃ by over half.", "We haven't compared a gradient at Ra with measurement, so the known error doesn't cover it.", "The gradients are those of the magnetic state, whose order, uneven filling of the orbitals or slight distortion can give a site a gradient or an asymmetry that the structure's symmetry forbids. Where it makes a site's atoms differ, the largest is given. An NQR line leaves out the hyperfine field of that order, which would split it.", "The remaining notes are on the crystal's structure and ground state.", "Nearly all the compounds of Ra from which the hull is built are copies of like elements' compounds, so a missing competing phase is likelier than usual.", "The magnetic orders were compared without spin–orbit coupling, which is strong on Ru, and can change which is lowest.", "r²SCAN can choose the wrong magnetic order, or give one to a crystal that really has none."], "caution": "The crystal's structure or ground state is in some doubt; see the notes after the results.", "structure": {"cell": {"a": 8.373}, "sites": [["Ra", "8c", 0.25, 0.25, 0.25], ["Lu", "4a", 0, 0, 0], ["Ru", "4b", 0.5, 0.5, 0.5], ["O", "24e", 0.2639, 0, 0]], "relaxed_in": "r²SCAN", "starting_structure": "a guess, made by putting other elements into another crystal's structure, with its cell estimated from like compounds, by learned potentials and a fit to DFT's volumes"}, "values": {"sites": {"Ra": {"Vzz_1e21_V_per_m2": 0.59, "asymmetry": 0.0}, "Lu": {"Vzz_1e21_V_per_m2": -0.047, "asymmetry": 0.0, "isotope": "175Lu", "quadrupole_coupling_size_MHz": 3.97, "highest_NQR_line_MHz": 0.851}, "Ru": {"Vzz_1e21_V_per_m2": 0.03, "asymmetry": 0.0, "isotope": "101Ru", "quadrupole_coupling_size_MHz": 0.332, "highest_NQR_line_MHz": 0.1}, "O": {"Vzz_1e21_V_per_m2": 6.45, "asymmetry": 0.02, "Vzz_axis": "along ⟨100⟩ (along its bonds to Lu and Ru)", "isotope": "17O", "quadrupole_coupling_size_MHz": 3.99, "highest_NQR_line_MHz": 1.2}}}, "ground_state": {"method": "r²SCAN", "program": "dft", "energy_above_hull_meV_per_atom": 0, "magnetic_order": "antiferromagnetic"}, "notes_on_the_results": {"notes": ["Among the atoms of O, Vzz lies along 3 different directions.", "By Löwdin's projections, O's p orbital along the axis of Vzz holds 1.55 electrons, and the two across it 1.69 each on average. These counts move charge from anions to cations, so they compare only between sites with like neighbours, and to about 0.03 electron. In our tests an imbalance of under 0.2 electron followed the gradient poorly.", "The remaining notes are on the crystal's structure and ground state.", "Without a U, the gap in r²SCAN of a compound with moments on an open d shell can be several times too narrow."]}, "run_times": {"this_property": ["r²SCAN single point with electric field gradients (20 atoms, 150 k-points, spin-polarised): 22 s on 16 vCPUs (Intel Xeon).", "r²SCAN single point (20 atoms, 150 k-points, spin-polarised): 23 s on 16 vCPUs (Intel Xeon).", "Together these used 12 vCPU-minutes."]}}